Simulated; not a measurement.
{"material": "amorphous ZrO₂", "defect": "Sn in place of Zr", "method": "These results are calculated by density functional theory, in the hybrid HSE06 unless a key names another functional. The film is modelled by 6 periodic cells, with no surface, which were chosen from 12 for a low energy and a wide gap. First the learned potential PET-MAD-S 1.6 quenched them from the melt at about 70 K/ps, with springs to keep hot anions from pairing. r²SCAN then aged each by keeping whichever of over 100 local disturbances lowered it, and r²SCAN+rVV10 relaxed it to zero stress. Plain r²SCAN then relaxed its atoms once more. Each site is a random Zr atom of a cell. The film only relaxes about the defect, and isn't melted or annealed with it, so an impurity that was there during growth may be bonded otherwise. Our plane-wave PAW DFT code relaxed each charge at fixed volume and spin, first in r²SCAN (500 eV) from distorted starts and from the neighbouring charges' structures, and then in HSE06 (450 eV) from the best of those, at Γ. Spin–orbit coupling and zero-point motion are left out. Charged cells have Kumagai and Oba's correction, and vertical levels that of Gake et al., both in our own code, with the film's dielectric constants from perturbation theory in r²SCAN, at Γ in one to three of its cells.", "known_error": "In our tests, mostly on vacancies, H and main-group guests in oxides and nitrides, a site's thermodynamic level in HSE06 moved by 0.05 eV in VASP at the same structures (root mean square), by 0.2 in a cell four times as large, and by 0.2 with 60% more starts, which moved a mean of six sites by 0.1. Most hardly moved, and a few by 1 eV or more. Those starts moved HSE06's vertical levels by 0.4 eV, and formation energies in both HSE06 and r²SCAN by 0.2, apart from two sites in Si₃N₄. Where we compared them, HSE06's gaps of such cells lay from about 1.5 eV under measured ones (SiO₂ and AlN) to about 1 over (Nb₂O₅), so whether a level near an edge is in a real film's gap isn't settled.", "check_against_measurements": "In HSE06, eleven vertical levels in amorphous oxides were 0.9 eV from measured absorption, photoemission and detrapping energies (root mean square), which misses our bar of 0.6, though an absorption also has the attraction that these leave out. The error in a change was 1.2 eV, against 2.1 for predicting none. HSE06's thermodynamic levels in two silicate glasses failed against redox potentials in melts: under 80% of pairs were in order, and changes were worse than predicting none. A melt compensates each charge and these cells don't, and the errors follow the defect's charge, by about 1 eV for each unit.", "definitions": "A level is the Fermi level at which two relaxed charges are equal in energy, whatever barrier lies between them. A vertical level keeps the atoms of its first charge, and has no attraction between electron and hole. Each method's edges are its own highest filled and lowest empty levels of the same cell with nothing added. They can be tail states, and they and the film's own traps can lie on the miscoordinated atoms that a fast quench leaves. U is the level at which a charge gains an electron less that at which it loses one. It is given only at sites where every carrier is on or beside the defect, and the spin on the Sn changes in both steps with no bond between anions made or broken, so its mean needn't be the difference of the mean levels. A carrier counts as spread if under about half of it lies in a sphere of 15 atoms' volume. So small a cell can't hold a shallow, hydrogen-like state. A state with no unpaired electron is spin-restricted. Each method has its own state of each charge, which is the lowest that it found, except that one with a spread carrier has to be 0.7 eV lower to count, and one with a carrier trapped elsewhere 0.5 eV. Charges that weren't tried can be lower, as the film itself can trap further carriers. A bond is any contact within 0.45 Å of the covalent radii's sum that no third atom bridges at over 80°. Formation energies have the Fermi level at the method's own valence edge, and exchange atoms with grey Sn and ω-Zr. They leave out what the glass itself gained, where undoing the defect shows a gain. If the Sn held all the change, its formal valence would be the charge plus 4.", "charges_tried": ["+1", "0", "−1", "−2"], "sites": 6, "levels": [{"charges": "+1/0", "above_valence_edge_in_hse06_ev": {"mean": 0.85, "standard_deviation": 0.17, "sites": 6}, "below_conduction_edge_in_hse06_ev": {"mean": 4.36, "standard_deviation": 0.24, "sites": 6}, "above_valence_edge_by_site_in_hse06_ev": [0.92, 0.63, 1.05, 0.82, 1.0, 0.67], "above_valence_edge_where_all_carriers_are_on_or_beside_the_defect_in_hse06_ev": {"mean": 0.65, "standard_deviation": 0.02, "sites": 2}, "above_valence_edge_in_r2scan_ev": {"mean": 0.19, "standard_deviation": 0.15, "sites": 6}, "notes_on_hse06": ["At 4 of the 6 sites a carrier lies mainly on the film's atoms beyond the defect's first neighbours at charge +1, in a trap that the film has anyway or that the defect made.", "At 2 of the 6 sites the spin changes on the atoms beside the Sn, and hardly on the Sn itself."]}, {"charges": "0/−1", "above_valence_edge_in_hse06_ev": {"mean": 4.39, "standard_deviation": 0.28, "sites": 6}, "below_conduction_edge_in_hse06_ev": {"mean": 0.82, "standard_deviation": 0.3, "sites": 6}, "above_valence_edge_by_site_in_hse06_ev": [4.24, 4.19, 4.82, 4.05, 4.5, 4.55], "above_valence_edge_in_r2scan_ev": {"mean": 3.56, "standard_deviation": 0.31, "sites": 6}}, {"charges": "−1/−2", "above_valence_edge_in_hse06_ev": {"mean": 3.23, "standard_deviation": 0.13, "sites": 6}, "below_conduction_edge_in_hse06_ev": {"mean": 1.98, "standard_deviation": 0.16, "sites": 6}, "above_valence_edge_by_site_in_hse06_ev": [3.06, 3.31, 3.32, 3.13, 3.17, 3.39], "above_valence_edge_in_r2scan_ev": {"mean": 2.45, "standard_deviation": 0.12, "sites": 6}}, {"charges": "0/−2", "above_valence_edge_in_hse06_ev": {"mean": 3.81, "standard_deviation": 0.18, "sites": 6}, "below_conduction_edge_in_hse06_ev": {"mean": 1.4, "standard_deviation": 0.21, "sites": 6}, "above_valence_edge_by_site_in_hse06_ev": [3.65, 3.75, 4.07, 3.59, 3.84, 3.97], "above_valence_edge_in_r2scan_ev": {"mean": 3.0, "standard_deviation": 0.17, "sites": 6}}], "vertical_levels": [{"from_charge": "+1", "to_charge": "0", "above_valence_edge_in_hse06_ev": {"mean": 2.27, "standard_deviation": 0.21, "sites": 2}, "below_conduction_edge_in_hse06_ev": {"mean": 3.02, "standard_deviation": 0.29, "sites": 2}, "above_valence_edge_by_site_in_hse06_ev": [null, 2.12, null, null, null, 2.42], "notes_on_hse06": ["At 4 of the 6 sites there is no value, as a carrier lay away from the defect, the orbital nearest the gap wasn't the defect's, the changed state wasn't found on it, or a calculation failed. The mean leaves such sites out."]}, {"from_charge": "−1", "to_charge": "0", "above_valence_edge_in_hse06_ev": {"mean": 2.73, "standard_deviation": 0.38, "sites": 6}, "below_conduction_edge_in_hse06_ev": {"mean": 2.47, "standard_deviation": 0.39, "sites": 6}, "above_valence_edge_by_site_in_hse06_ev": [2.23, 2.77, 3.19, 2.39, 2.73, 3.1]}, {"from_charge": "−1", "to_charge": "−2", "above_valence_edge_in_hse06_ev": {"mean": 4.72, "standard_deviation": 0.3, "sites": 6}, "below_conduction_edge_in_hse06_ev": {"mean": 0.49, "standard_deviation": 0.31, "sites": 6}, "above_valence_edge_by_site_in_hse06_ev": [4.4, 4.6, 5.1, 4.4, 4.78, 5.02]}, {"from_charge": "−2", "to_charge": "−1", "above_valence_edge_in_hse06_ev": {"mean": 1.84, "standard_deviation": 0.12, "sites": 6}, "below_conduction_edge_in_hse06_ev": {"mean": 3.37, "standard_deviation": 0.1, "sites": 6}, "above_valence_edge_by_site_in_hse06_ev": [1.86, 2.05, 1.77, 1.74, 1.75, 1.85]}], "u_by_charge_in_hse06_ev": {"−1": {"mean": -1.16, "standard_deviation": 0.23, "sites": 6}}, "states_in_hse06": [{"charge": "+1", "sites_by_where_its_carriers_lie": {"some trapped elsewhere in the film": 4, "on or beside the defect": 2}, "sites_where_it_is_the_lowest_of_the_charges_tried_somewhere_in_the_gap": 6, "sites_by_unpaired_electrons": {"1": 6}, "sites_by_element_with_most_spin": {"O": 6}, "the_guests_spin_and_bonds_are_of": "the 2 of these sites with no carrier elsewhere", "spin_on_the_added_Sn_where_the_state_has_unpaired_electrons": {"mean": -0.01, "standard_deviation": 0.01, "sites": 2}, "bonds_of_the_added_Sn": {"O": {"mean_number": 5.5, "mean_length_angstrom": 2.06}}, "formation_energy_in_r2scan_ev": {"mean": 5.71, "standard_deviation": 0.29, "sites": 6}}, {"charge": "0", "sites_where_it_is_the_lowest_of_the_charges_tried_somewhere_in_the_gap": 6, "sites_by_unpaired_electrons": {"0": 6}, "bonds_of_the_added_Sn": {"O": {"mean_number": 5.8, "mean_length_angstrom": 2.08}}, "formation_energy_in_r2scan_ev": {"mean": 5.9, "standard_deviation": 0.16, "sites": 6}}, {"charge": "−1", "sites_by_where_its_carriers_lie": {"on or beside the defect": 6}, "sites_where_it_is_the_lowest_of_the_charges_tried_somewhere_in_the_gap": 0, "sites_by_unpaired_electrons": {"1": 6}, "sites_by_element_with_most_spin": {"Sn": 6}, "spin_on_the_added_Sn_where_the_state_has_unpaired_electrons": {"mean": 0.38, "standard_deviation": 0.03, "sites": 6}, "bonds_of_the_added_Sn": {"O": {"mean_number": 5.3, "mean_length_angstrom": 2.19}}, "formation_energy_in_r2scan_ev": {"mean": 9.46, "standard_deviation": 0.35, "sites": 6}}, {"charge": "−2", "sites_by_where_its_carriers_lie": {"on or beside the defect": 6}, "sites_where_it_is_the_lowest_of_the_charges_tried_somewhere_in_the_gap": 6, "sites_by_unpaired_electrons": {"0": 6}, "bonds_of_the_added_Sn": {"O": {"mean_number": 3.3, "mean_length_angstrom": 2.18}}, "formation_energy_in_r2scan_ev": {"mean": 11.91, "standard_deviation": 0.42, "sites": 6}}], "film": {"cells": 6, "atoms_in_a_cell": {"O": 72, "Zr": 36}, "atoms_of_all_its_cells_by_number_of_bonds_in_r2scan": {"O": {"2": 12, "3": 262, "4": 156, "5": 2}, "Zr": {"5": 6, "6": 79, "7": 109, "8": 21, "9": 1}}, "density_in_r2scan_rvv10_g_per_cm3": 5.51, "static_dielectric_constant_in_r2scan": 21.55, "electronic_dielectric_constant_in_r2scan": 4.72, "gap_in_hse06_ev": 5.21, "gap_in_r2scan_ev": 4.05, "cells_found_to_trap_one_hole_stably_with_nothing_added_in_hse06": "6 of 6", "level_of_that_hole_above_valence_edge_in_hse06_ev": {"mean": 0.97, "standard_deviation": 0.06, "sites": 6}, "cells_found_to_trap_one_electron_stably_with_nothing_added_in_hse06": "6 of 6", "level_of_that_electron_above_valence_edge_in_hse06_ev": {"mean": 4.61, "standard_deviation": 0.12, "sites": 6}}, "run_times": ["a batch of r²SCAN relaxations in our DFT code, 98 runs (108 atoms): 10 to 715 s each on 16 vCPUs (AMD EPYC, Intel Xeon).", "a batch of HSE06 relaxations in our DFT code, 38 runs (108 atoms): 34 to 1,072 s each on 16 vCPUs (AMD EPYC).", "a batch of HSE06 single points in our DFT code, 6 runs (108 atoms): 155 to 288 s each on 16 vCPUs (AMD EPYC)."]}